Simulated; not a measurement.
{"formula": "Li3MnRhO6", "space_group": "C2", "property": "refractive index and optical absorption", "method": {"name": "r²SCAN+U by independent particles, moved to HSE06's gap, without excitons, local fields, phonons or spin–orbit coupling", "program": "dft", "known_error": "We have no test on magnets, and in our tests on 54 other crystals with direct gaps over 1.2 eV, it missed the refractive index measured below the gap by 3% on average."}, "notes": ["The onsets share the error of HSE06's gap. In our tests on 44 magnetic insulators of 3d metals, HSE06 missed the measured gap, mostly an edge of absorption, by 0.7 eV on average, and was usually too wide.", "Coordinates of k are in the reciprocal axes of the conventional cell.", "The remaining notes are on the crystal's structure and ground state.", "r²SCAN+U can choose the wrong magnetic order, or give one to a crystal that really has none."], "caution": "Some of these results are doubtful; see the notes after them.", "values": {"refractive_index_at_long_wavelengths": 2.77, "electronic_permittivity": 7.69, "refractive_index_at_589_nm": 1.87, "refractive_index_at_589_nm_by_polarisation": {"along b": 1.56, "at 37° from a": 1.88, "at 21° from c": 2.14}, "birefringence_at_long_wavelengths": 0.542, "birefringence_at_589_nm": 0.587, "abbe_number": null, "onset_of_direct_absorption_at_1_per_μm_eV": 1.5, "onset_above_band_gap_eV": 0.01, "onset_of_direct_absorption_at_10_per_μm_eV": 1.53, "direct_absorption_at_589_nm_per_μm": 7.2, "efficiency_of_an_ideal_solar_cell_0.5_μm_thick_by_direct_absorption_percent": 30.1}, "structure": {"cell": {"a": 4.911, "b": 8.862, "c": 5.001, "beta": 106.57}, "sites": [["Li", "2a", 0, 0, 0], ["Li", "2a", 0, 0.3249, 0], ["Li", "2b", 0, 0.1476, 0.5], ["Mn", "2b", 0, 0.4897, 0.5], ["Rh", "2b", 0, 0.8118, 0.5], ["O", "4c", 0.2189, 0.6461, 0.7187], ["O", "4c", 0.2376, 0.3378, 0.7187], ["O", "4c", 0.2529, 0.4717, 0.2775]], "relaxed_in": "r²SCAN+U (U = 1.7 eV on Mn)", "starting_structure": "a calculated one from the Open Quantum Materials Database"}, "ground_state": {"method": "r²SCAN+U", "program": "dft", "energy_above_hull_meV_per_atom": 76, "magnetic_order": "ferrimagnetic"}, "notes_on_the_results": {"notes": ["Every transition is moved up by 1.32 eV, which makes the least direct gap 1.50 eV, as in HSE06. That is also its band gap, to within 0.02 eV.", "The transition across r²SCAN+U's least direct gap, at a point near k = (0.64, 0, −0.23), is weak: its Kane energy 2|p|²/m is 0.05 eV, as a mean over polarisations. No transition at that point up to 3.0 eV higher has a mean Kane energy of 1 eV. But absorption is strong just above that gap, so the transition across the least direct gap doesn't describe the edge.", "The polarisations' onsets lie close together: their spread, from where one reaches 1 per μm to where all do, is 0.04 eV.", "Up to 8 eV, the mean ε₂, smoothed by 0.1 eV, has peaks of 9.7 at 1.7 eV, 7.6 at 2.8 eV and 8.4 at 6.5 eV.", "Light of 589 nm lies above the direct gap, so the index there is the real part of a complex one, which we haven't tested and which can change fast with the wavelength. The mean index rises by 1.6552 from 656 to 486 nm, for an Abbe number of 0.5, which doesn't count, since the crystal absorbs at or near those wavelengths.", "Sunlight (AM1.5G) offers 29.6 mA/cm² above the band gap of 1.48 eV, of which a film 500 nm thick on a mirror, with no reflection at its front, absorbs 27.6. With only the radiative loss of a perfect absorber with that gap, a film's efficiency would be 30.1%. That is as uncertain as the absorption near the edge.", "The shift exceeds the gap that it corrects, so the strength of the absorption near the edge is uncertain. Where that absorption is strong, the index is uncertain too, even at long wavelengths. In a magnet one shift for all transitions is crude, and those within an ion's own shell, which colour many such crystals, are missing.", "HSE06 can hold up moments and open a false gap in a compound of a 4d or 5d metal that is really a metal, as many ruthenates and molybdates are.", "The remaining notes are on the crystal's structure and ground state.", "The crystal has moments on Rh, which has no U, and in our tests on such compounds so narrow a gap in r²SCAN+U was typically a seventh of HSE06's.", "The ground state leaves out spin–orbit coupling, which is strong on Rh, and can change or remove the moments, and with them the order and any gap."]}, "run_times": {"this_property": ["HSE06 single point with band energies (11 atoms, 80 k-points, bands at 8 k-points, spin-polarised): 63 s on 16 vCPUs (Intel Xeon).", "r²SCAN+U single point with independent-particle optics (11 atoms, 8×8×8 k-mesh, 76 bands, k·p interpolation between the k-points, spin-polarised): 3.2 min on 16 vCPUs (Intel Xeon).", "r²SCAN+U single point with independent-particle optics (11 atoms, 8×8×8 k-mesh, 1 k-point for the optics, 23 empty bands, spin-polarised): 59 s on 16 vCPUs (Intel Xeon).", "Together these used 83 vCPU-minutes."]}}